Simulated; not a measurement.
{"formula": "Li5La5Si4N12", "space_group": "P-4b2", "property": "point defect", "of": {"defect": "Li vacancy", "site": ["Li", "8i", 0.1153, 0.293, 0.1443]}, "method": {"name": "HSE06 supercell at one k-point, with the atoms held where r²SCAN left them after a search in PBEsol, and corrected for its size", "program": "VASP 6.6.1, with our DFT code for the band gap and the permittivities, and pydefect 0.10.1 for the correction", "known_error": "This sort of defect wasn't checked systematically, but donors' levels deeper than 0.1 eV were 0.3 eV from measured ones on average, and anion vacancies' 0.5 eV; it binds localised holes less deeply than our study in r²SCAN, by up to 2 eV in the widest gaps."}, "notes": ["Only the nearest neighbours are listed, so longer bonds may be left out.", "The remaining notes are on the crystal's structure and ground state.", "The gap in r²SCAN is typically 20 to 30% too narrow, by our tests."], "caution": "Some of these results are doubtful; see the notes after them.", "values": {"host_band_gap_eV": 3.54, "stable_charges": [0, -1], "further_charges_may_be_stable": true, "transition_levels": [{"charges": "0/-1", "above_valence_band_eV": 0.44, "below_conduction_band_eV": 3.1}]}, "structure": {"cell": {"a": 11.043, "c": 5.586}, "sites": [["Li", "2c", 0, 0.5, 0], ["Li", "8i", 0.1153, 0.293, 0.1443], ["La", "2d", 0, 0.5, 0.5], ["La", "8i", 0.1178, 0.8773, 0.2672], ["Si", "8i", 0.1105, 0.7323, 0.7628], ["N", "4g", 0.2128, 0.7128, 0], ["N", "4h", 0.1722, 0.6722, 0.5], ["N", "8i", 0.0301, 0.3325, 0.8051], ["N", "8i", 0.1062, 0.8909, 0.734]], "relaxed_in": "r²SCAN", "starting_structure": "a calculated one from the Materials Project"}, "ground_state": {"method": "r²SCAN", "program": "our DFT code", "energy_above_hull_meV_per_atom": 0, "magnetic_order": "none"}, "notes_on_the_results": {"notes": ["Charges from +1 to −1 were calculated, in a supercell of 104 atoms whose images lie 11.2 Å apart. There, at one mean-value k-point, away from Γ, VASP relaxed eight defect structures with PBEsol, and then, with r²SCAN, the best at each charge that the defect held. A relaxation stops, often at its first step in the second functional, once it is predicted to gain under 4 meV more in the first or 8 meV in the second, and that gain is counted. One that runs out of steps may have up to 50 meV left. The size correction (after Kumagai and Oba) uses a static permittivity of 17.3 to 18.5 by axis. Of two sites it is on the one that is lowest at a charge of −1, by 0.14 eV in PBEsol. Its other charges were started only there, and on another site its levels may differ.", "VASP then ran HSE06 on two of the defect's structures and on the perfect cell, with the atoms held. Those are the states that were stable in r²SCAN or might become so, and the hybrid hasn't tested any other charge. The valence-band top is the perfect cell's highest level, moved by r²SCAN's step from its k-point to the true top, and the gap of 3.5 eV is HSE06's by our DFT code.", "As the Fermi level rises through the gap, the defect's charge goes from 0 to −1. (0/−1) lies 0.44 eV above the valence-band top and 3.10 eV below the conduction-band bottom. No positive state was found to be stable in the gap (but no starting structure put a second hole into the first one's distortion).", "Counting from the valence-band top, the study from r²SCAN's energies, in the same gap, has (0/−1) at 0.56 eV. That study's energy at a charge of 0 isn't plain r²SCAN's, whose self-interaction tends to spread a carrier. The trapped hole's energy is taken from its orbital, as calculated in the same structure without that carrier.", "At a charge of −1, one Li atom nearby moves 1.1 Å, to lie between two empty sites, and then has 3 N at 1.89 to 2.10 Å. At a charge of 0, with one unpaired electron and 62% of the atoms' spin on one N, its 4 nearest N (at first 2.06 to 2.24 Å away) move about 0.1 Å outwards, and its nearest Li (at first 2.16 Å away) moves about 0.5 Å inwards.", "With self-interaction taken out, the study in r²SCAN traps a hole 0.56 eV from the valence-band top, at a charge of 0. Methods can differ by half an eV or more on such a carrier, even on one structure.", "Much of the conduction-band bottom lies on La, whose 4f levels r²SCAN misplaces, so the defect's levels are less sure than usual.", "The study in r²SCAN has these doubts, which the hybrid hasn't tested. With the Fermi level at the valence-band top, Si on Li's site and a distant vacancy of Si together cost 5.8 eV less, so there this vacancy may turn into such a pair.", "HSE06 often makes so wide a gap too narrow, by a few tenths of an eV or, in the widest, by over 2 eV, so levels may lie further from one edge or both than is given, and one just inside the true gap may be missed."]}, "run_times": {"this_property": ["Our DFT code, r²SCAN single point (52 atoms, 12 k-points): 20 s on 4 vCPUs (Intel Xeon).", "Our DFT code, HSE06 single point with band energies (52 atoms, 12 k-points, bands at 2 k-points): 3.7 min on 32 vCPUs (Intel Xeon).", "Our DFT code, r²SCAN single point with band energies (52 atoms, 32 k-points, bands at 4 k-points): 20 s on 16 vCPUs (Intel Xeon).", "Our DFT code, r²SCAN DFPT Γ-point phonons, permittivity and Born charges with their ground state (52 atoms, 24 k-points, further k-points of its own for the field's response): 1.8 min on 16 vCPUs (AMD EPYC).", "pydefect, finite-size charge corrections, 15 runs: 2 to 7 s each on 4 vCPUs (AMD EPYC), summing to 50 s.", "Its runs, timed or not, include those on the perfect crystal, and the semilocal search for the defect's structures."]}}